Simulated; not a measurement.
{"formula": "MnAl2", "space_group": "Cmcm", "property": "magnetocrystalline anisotropy and orbital moments", "method": {"name": "r²SCAN with spin–orbit coupling, in the projected form, by second variation, summed by tetrahedra", "program": "dft", "known_error": "On 20 ferromagnetic metals in our tests, given their measured structures and orders, it had the measured easy direction for 16 and the anisotropy constant within a factor of two for 10, but another order can reverse its sign. r²SCAN has no unique form for spins that can tilt. On 60 random magnets with small cells, in the DFT code but with smearing, older PAW data and coarser k-meshes, the spin–orbit part in its multicollinear form, which we trust less, differed from the projected form's by a median of 21%, and had the other sign for 6. In the projected form, second variation came within 10% of self-consistent runs for 56 of the 58 of those that had both."}, "notes": ["These values belong to the calculated collinear order, which may well not be the real one, and another order would have others.", "The anisotropy is for 0 K, and includes the dipolar energy. We haven't tested the orbital moments against measurements.", "An element's sites are numbered as they come in the structure.", "The remaining notes are on the crystal's structure and ground state.", "r²SCAN can give a metal moments that are too large, or that the real one lacks, and can choose the wrong order."], "values": {"anisotropy_constant_MJ_per_m3": 0.32, "anisotropy_energy_meV_per_magnetic_atom": 0.085, "easy_axis": "a", "hard_axis": "b", "direction_is_clear_of_the_k_point_error": true, "orbital_moments_μB": {"spins along a": {"Mn": 0.021}, "spins along c": {"Mn": 0.019}}}, "structure": {"cell": {"a": 3.745, "b": 12.027, "c": 3.76}, "sites": [["Mn", "4c", 0, 0.089, 0.25], ["Al", "4c", 0, 0.4238, 0.25], ["Al", "4c", 0, 0.7497, 0.25]], "relaxed_in": "r²SCAN", "starting_structure": "a calculated one from the Alexandria database"}, "ground_state": {"method": "r²SCAN", "program": "dft", "energy_above_hull_meV_per_atom": 0, "magnetic_order": "antiferromagnetic"}, "notes_on_the_results": {"notes": ["In the calculated order, spins are parallel out to 3.75 Å, and opposed in half of the Mn–Mn pairs at 4.70 Å and in none at 5.31 Å. The real crystal's pattern can be another.", "Spin–orbit coupling is added to the collinear state by second variation. In r²SCAN the spin moments within atomic spheres are Mn ±2.96, Al1 ±0.13 μB.", "The easiest direction is a. Spins along c cost 0.085 meV per magnetic atom more, and along b, the hardest, 0.105. The barrier between the first two is K = 0.321 MJ/m³, to within about 0.006 from the k-points and how they are summed.", "In meV per magnetic atom, the energy along c less that along a is made of +0.104 from spin–orbit coupling in second variation with smearing, −0.001 from removing the smearing and −0.019 from the dipolar fields between the atoms (without a sample's shape). Half the change in each element's spin–orbit energy is Mn +0.104, Al +0.000. That splits what two elements cause together equally between them, and would add up to the first part if second order were exact.", "Orbital moments are means over a site's atoms, projected on orthogonalised (Löwdin) atomic orbitals, in second variation, and positive where parallel to the atom's spin.", "The dipolar part is summed over the spin density of the run without spin–orbit coupling. It leaves out each atom's field on itself, taking an atom to be all the points that lie nearest to it. With touching spheres as the atoms, it would be −0.018 meV per magnetic atom, in place of −0.019.", "In its projected form, r²SCAN sees the spin density only along the direction that is being tested, so a tilt of the spins away from that direction has no exchange field.", "The finest k-mesh has 2,352 points. The directions' energies are summed on it by tetrahedra, which have no smearing but converge more slowly with the k-mesh. The density, the spin and orbital moments and the elements' shares have a Gaussian smearing of 0.1 eV. The PAW data and the cutoff, of 528 eV, are the defaults of the DFT code."]}, "run_times": {"this_property": ["r²SCAN single point (12 atoms, 294 k-points, spin-polarised): 15 s on 4 vCPUs (Intel Xeon).", "NumPy and SciPy, dipolar sum over the spin density: 4 s on 4 vCPUs (Intel Xeon).", "r²SCAN single point with force-theorem magnetic anisotropy, continued from the converged state (12 atoms, 294 k-points, 2,352-point k-mesh for the non-self-consistent bands, spin-polarised): 3.3 min on 4 vCPUs (Intel Xeon).", "Together these used 14 vCPU-minutes."]}}